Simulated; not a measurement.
{"formula": "Cu2CdGeTe3S", "space_group": "Cm", "property": "self-trapping of a carrier as a small polaron", "of": {"carrier": "hole"}, "method": {"name": "r²SCAN+rVV10 supercell at one k-point, searched from several distortions in PBEsol, with the carrier's self-interaction avoided by taking its energy from an orbital of the distorted, neutral cell and its forces from a run with a twentieth of it", "program": "VASP 6.6.1, with our DFT code for the permittivities", "known_error": "In 34 cases in oxides and halides, of which only three were free holes, it agreed with measurement on whether a carrier traps itself."}, "notes": ["A starting distortion around a single atom was calculated for Cu, Te and S, and for no other element.", "Only a few of the crystal's bonds and sites were distorted, so a trap elsewhere isn't ruled out.", "The values leave out spin–orbit coupling.", "The remaining notes are on the crystal's structure and ground state.", "The ground state's two gaps alone don't show whether spin–orbit coupling has inverted the bands.", "r²SCAN+rVV10 puts Cu's and Ag's filled d levels too high, so such a compound's gap is typically 0.6 to 1.1 eV too narrow, and can close."], "structure": {"cell": {"a": 8.445, "b": 8.477, "c": 7.086, "beta": 125.56}, "sites": [["Cu", "4b", 0, 0.2242, 0], ["Cd", "2a", 0.4713, 0, 0.4572], ["Ge", "2a", 0.0076, 0, 0.4664], ["Te", "2a", 0.6253, 0, 0.1921], ["Te", "4b", 0.1309, 0.2377, 0.7524], ["S", "2a", 0.0962, 0, 0.2144]], "relaxed_in": "r²SCAN+rVV10", "starting_structure": "a calculated one from the Open Quantum Materials Database"}, "values": {"trapping_energy_eV": 0.0}, "ground_state": {"method": "r²SCAN+rVV10", "program": "our DFT code", "energy_above_hull_meV_per_atom": 34, "magnetic_order": "none"}, "notes_on_the_results": {"notes": ["The supercell has 48 atoms, and its images lie 11.0 Å apart. In that cell, at one mean-value k-point, away from Γ, VASP relaxed seven starting distortions with PBEsol, in which none bound the hole, and then the likeliest of them with r²SCAN+rVV10. In r²SCAN+rVV10, at that k-point, the undistorted cell's highest filled orbital is 50% on Cu, 35% on Te and 9% on S, counting only what lies within spheres about the atoms.", "No self-trapped hole was found. From the likeliest starting structure it spread too far to count as localised in both functionals, even when the forces that it exerts on the atoms were artificially increased. So the trapping energy is given as 0. A large polaron, wider than the cell, isn't ruled out."]}, "run_times": {"this_property": ["Our DFT code, r²SCAN single point, 2 runs (8 atoms): 8 s (48 k-points) and 20 s (200 k-points) on 4 vCPUs (AMD EPYC).", "Our DFT code, r²SCAN single point with band energies (8 atoms, 120 k-points, bands at 172 k-points): 15 s on 16 vCPUs (AMD EPYC).", "Our DFT code, r²SCAN single point with band energies (8 atoms, 120 k-points, bands at 10 k-points): 13 s on 4 vCPUs (AMD EPYC).", "Our DFT code, r²SCAN DFPT permittivity and Born charges with their ground state (8 atoms, 45 k-points): 10 min on 4 vCPUs (Intel Xeon 6975P-C).", "Our DFT code, r²SCAN DFPT Γ-point phonons with their ground state (8 atoms, 45 k-points): 47 min on 4 vCPUs (Intel Xeon 6975P-C)."]}}